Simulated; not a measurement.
{"formula": "HfNiIrGa", "space_group": "I-4m2", "property": "plasma frequency and Fermi velocity", "method": {"name": "r²SCAN", "program": "The DFT code and BoltzTraP2 26.3.1", "known_error": "In our tests on 28 metals, its plasma frequencies missed the measured ones by 13% in the median and were mostly too high, most of all in the magnets Fe and FeSn, at 1.7 and 2.6 times the measured."}, "notes": ["BoltzTraP2 interpolated the bands from 851 irreducible k-points. The sums over the Fermi surface are at 300 K, without spin–orbit coupling. The plasma frequency is Drude's, unscreened. All electrons are taken to have one mean free path λ, which isn't calculated. Correlations that make electrons heavier are left out."], "values": {"plasma_frequency_eV": 2.09, "rms_fermi_velocity_1e5_m_per_s": 2.67, "resistivity_times_mean_free_path_1e-16_ohm_m2": 34.6, "lowest_plasma_frequency_eV": 1.8, "highest_plasma_frequency_eV": 2.58, "resistivity_times_mean_free_path_along_best_axis_1e-16_ohm_m2": 23.2, "resistivity_times_mean_free_path_along_worst_axis_1e-16_ohm_m2": 45.9}, "structure": {"cell": {"a": 4.023, "c": 7.292}, "sites": [["Hf", "2a", 0, 0, 0], ["Ni", "2c", 0, 0.5, 0.25], ["Ir", "2d", 0, 0.5, 0.75], ["Ga", "2b", 0, 0, 0.5]], "relaxed_in": "r²SCAN", "starting_structure": "a calculated one from the Alexandria database"}, "ground_state": {"method": "r²SCAN", "program": "dft", "energy_above_hull_meV_per_atom": 55, "magnetic_order": "none"}, "notes_on_the_results": {"notes": ["The plasma frequency is 1.80 eV in the ab plane and 2.58 along c, with a root mean square of 2.09. On their own k-mesh, these sums have 0.35 states per eV and atom at the Fermi level.", "The resistivity times λ is 45.9 × 10⁻¹⁶ Ω m² in the ab plane and 23.2 along c, with a harmonic mean of 34.6."]}, "run_times": {"this_property": ["r²SCAN single point with band energies, 5 runs (4 atoms, 800 k-points): from 18 s (bands at 163 k-points) to 43 s (bands at 851 k-points) on 4 vCPUs (AMD EPYC), summing to 2.1 min.", "BoltzTraP2, band interpolation and Boltzmann transport, 3 runs (4 atoms, 5 bands): from 6 s (163 irreducible k-points) to 11 s (851 irreducible k-points) on 4 vCPUs (AMD EPYC), summing to 24 s.", "Together these used 10 vCPU-minutes."]}}